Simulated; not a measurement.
{"formula": "InGeS3", "space_group": "P-31m", "property": "point defect", "of": {"defect": "P on S's site"}, "method": {"name": "r²SCAN+rVV10 supercell at one k-point, searched from several starting structures in PBEsol, corrected for its size, and set against HSE06's band edges", "program": "VASP 6.6.1, with our DFT code for the band edges and the permittivity, and pydefect 0.10.1 for the correction", "known_error": "Twenty-four acceptors' levels were 0.26 eV from measured ones on average, and mostly too deep, and localised holes were up to 0.8 eV too deep; formation energies were 0.5 eV off for Schottky and Frenkel pairs, nearly all in halides, and a like calculation of neutral oxygen vacancies was 0.8 eV off."}, "notes": ["Charges from +1 to −1 were calculated, in a supercell of 60 atoms whose images lie 10.9 Å apart. There, at one mean-value k-point, away from Γ, VASP relaxed eleven defect structures with PBEsol, and then, with r²SCAN+rVV10, the best at each charge that the defect held. A relaxation stops, often at its first step in the second functional, once it is predicted to gain under 4 meV more in the first or 8 meV in the second, and that gain is counted. One that runs out of steps may have up to 50 meV left. The size correction (after Kumagai and Oba) uses a static permittivity of 5.4 to 15.0 by axis.", "The remaining notes are on the crystal's structure and ground state.", "The gap in r²SCAN+rVV10 is typically 20 to 30% too narrow, by our tests."], "caution": "Some of these results are doubtful; see the notes after them.", "structure": {"cell": {"a": 6.298, "c": 6.549}, "sites": [["In", "2c", "1/3", "2/3", 0], ["Ge", "2e", 0, 0, 0.1782], ["S", "6k", 0.3433, 0, 0.2581]], "relaxed_in": "r²SCAN+rVV10", "starting_structure": "a calculated one from the Alexandria database"}, "values": {"host_band_gap_eV": 1.91, "stable_charges": [1, 0, -1], "transition_levels": [{"charges": "+1/0", "above_valence_band_eV": null, "below_conduction_band_eV": null}, {"charges": "0/-1", "above_valence_band_eV": 0.83, "below_conduction_band_eV": 1.08, "kind": "hole localised at the defect"}], "formation_energy_with_fermi_level_at_valence_band_top_eV": {"+1": 1.04, "0": 1.61, "-1": 2.44}, "formation_energy_with_fermi_level_in_mid_gap_eV": 1.49, "growth_for_these_energies": {"favours_the_defect": "most", "chemical_potentials_from_elements_at_0_K_eV": {"P": -0.08, "S": -0.61}, "in_equilibrium_with": ["elemental Ge", "solid In₂S₃ from the Materials Project", "solid GePS (structure by analogy)"]}, "unpaired_electrons": {"+1": 0, "0": 1, "-1": 0}}, "ground_state": {"method": "r²SCAN+rVV10", "program": "our DFT code", "energy_above_hull_meV_per_atom": 6, "magnetic_order": "none"}, "notes_on_the_results": {"notes": ["Aligned by the mean electrostatic potential, HSE06's valence-band top lies 0.31 eV below r²SCAN+rVV10's, and its conduction-band bottom 0.15 eV above r²SCAN+rVV10's, whose gap is 1.45 eV with the supercell's settings. Unless it is said below, a deep level stays put while those edges move, so its depth changes by that edge's shift.", "The level (+1/0) isn't settled, since if the localised hole comes out too deep, it comes out too near the valence band. The crossing (+1/−1) doesn't depend on that, and lies 0.70 eV above the valence-band top. At the level (0/−1) the hole is localised on a single P (one with 1 Ge and 2 In neighbours). Its energy is taken from the orbital that it empties, in the distorted cell with that orbital filled, since r²SCAN would spread it out, and moves with the valence-band top from r²SCAN to HSE06. In our tests holes that spread this far over their neighbours came out 0.2 to 0.3 eV too deep in a cell of the usual size.", "At a charge of −1, it has 1 Ge at 2.26 Å and 2 In at 2.60 Å, where S had 1 Ge at 2.22 Å and 2 In at 2.67 Å. At a charge of +1, it has 1 S at 2.24 Å, 1 In at 2.57 Å and 1 Ge at 2.66 Å, where S had 1 Ge at 2.22 Å and 2 In at 2.67 Å (of which 1 In is now 4.08 Å away), and lies 1.5 Å off the site, and one In atom has moved 0.7 Å off its site. At a charge of 0 the defect has the localised hole. 40% of its orbital is on one P, with 23% in all on three S and 8% on one In nearby. The P's bond to Ge, of 2.26 Å, lengthens by 0.03 Å, and its 2 bonds to In, of 2.60 Å, lengthen by between 0.06 and 0.31 Å.", "The following capture's numbers are only for information, and aren't settled, since the carrier is loosely trapped, and in GaN such a one's emission came out 0.8 eV too low. At a charge of 0 the defect can capture an electron from the conduction-band bottom, which frees 1.08 eV. The atoms then move, by 3.0 amu^½ Å in mass-weighted distance, and give 0.47 eV to phonons, so the emission peaks at 0.61 eV. Of that relaxation, 0.12 eV is the correction for the cell's size, mostly for the ions' polarisation beyond it. The motion and its forces are only those within the cell. By the forces that set off that motion, the phonons' mean energy is 27 meV, and so the Huang–Rhys factor is 18. That makes the band 0.26 eV wide at half its height in the cold, and 0.38 eV at 300 K. The two states' parabolas cross 0.20 eV up, which is the classical barrier to capture without light. Any error in HSE06's gap passes into these energies.", "Whether the perfect crystal traps a hole as deeply isn't known.", "These numbers aren't settled, and are only for information. Counted from the valence-band top, the runs put the level (+1/0) at 0.57 eV.", "The charge 0 is stable by only 0.13 eV, which is within this method's error, so it may not be stable at all. Only the nearest neighbours are listed, so longer bonds may be left out.", "The remaining notes are on the crystal's structure and ground state.", "The crystal lies 6 meV per atom above another structure of this formula, one from our own calculations in space group R-3."]}, "run_times": {"this_property": ["Our DFT code, r²SCAN single point, 2 runs (10 atoms): 7 s (4×4×4 k-mesh) and 10 s (192 k-points) on 4 vCPUs (AMD EPYC).", "Our DFT code, r²SCAN single point with band energies, 2 runs (10 atoms, 4×4×4 k-mesh): 9 s (bands at 15 k-points) and 14 s (bands at 63 k-points) on 4 vCPUs (AMD EPYC).", "Our DFT code, HSE06 single point with band energies (10 atoms, 81 k-points, bands at 1 k-point): 60 s on 16 vCPUs (Intel Xeon).", "Our DFT code, r²SCAN single point with band energies (10 atoms, 96 k-points, bands at 4 k-points): 8 s on 4 vCPUs (Intel Xeon).", "Our DFT code, r²SCAN DFPT Γ-point phonons, permittivity and Born charges with their ground state (10 atoms, 81 k-points, further k-points of its own for the field's response): 93 s on 4 vCPUs (Intel Xeon 6975P-C).", "pydefect, finite-size charge corrections, 40 runs: 2 to 3 s each on 4 vCPUs, summing to 92 s.", "Its runs, timed or not, include those on the perfect crystal, and any on an element, but not those behind its hull of competing phases."]}}